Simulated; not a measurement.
{"formula": "Rb2Na3H5", "space_group": "C2/m", "property": "refractive index and optical absorption", "method": {"name": "r²SCAN by independent particles, moved to HSE06's gap, without excitons, local fields, phonons or spin–orbit coupling", "program": "dft", "known_error": "In our tests on 54 crystals with direct gaps over 1.2 eV, it missed the refractive index measured below the gap by 3% on average, while Abbe numbers were about a quarter too high, and absorption near the edge was often only half the measured."}, "notes": ["Coordinates of k are in the reciprocal axes of the conventional cell.", "The remaining notes are on the crystal's structure and ground state.", "The gap in r²SCAN is typically 20 to 30% too narrow, by our tests."], "structure": {"cell": {"a": 12.921, "b": 3.803, "c": 9.26, "beta": 124.35}, "sites": [["Rb", "4i", 0.1751, 0, 0.7642], ["Na", "2a", 0, 0, 0], ["Na", "4i", 0.3887, 0, 0.6285], ["H", "2d", 0, 0.5, 0.5], ["H", "4i", 0.1832, 0, 0.3208], ["H", "4i", 0.4207, 0, 0.0884]], "relaxed_in": "r²SCAN", "starting_structure": "a calculated one from the Alexandria database"}, "values": {"refractive_index_at_long_wavelengths": 1.64, "electronic_permittivity": 2.7, "refractive_index_at_589_nm": 1.69, "birefringence_at_long_wavelengths": 0.005, "birefringence_at_589_nm": 0.007, "abbe_number": 18, "onset_of_direct_absorption_at_1_per_μm_eV": 4.47, "onset_above_band_gap_eV": 0.29, "onset_of_direct_absorption_at_10_per_μm_eV": 4.86, "direct_absorption_at_589_nm_per_μm": 0, "efficiency_of_an_ideal_solar_cell_0.5_μm_thick_by_direct_absorption_percent": 0.0}, "ground_state": {"method": "r²SCAN", "program": "dft", "energy_above_hull_meV_per_atom": 21, "magnetic_order": "none"}, "notes_on_the_results": {"notes": ["Every transition is moved up by 0.52 eV, which makes the least direct gap 4.18 eV, as in HSE06. That is also its band gap.", "The transition across r²SCAN's least direct gap, at the zone-boundary point k = (0, 0, 0.5), is forbidden or nearly so: its Kane energy 2|p|²/m is under 0.01 eV. The first transition at that point whose mean Kane energy is 1 eV or more lies 0.34 eV higher.", "The polarisations' onsets lie close together: their spread, from where one reaches 1 per μm to where all do, is 0.06 eV.", "Up to 11 eV, the mean ε₂, smoothed by 0.1 eV, has peaks of 4.5 at 5.6 eV and 4.0 at 6.3 eV.", "The onsets share the error of HSE06's gap. In our tests on crystals other than halides to which it gave 4 to 6 eV, HSE06 missed 14 measured band gaps by 0.4 eV on average, nearly always too narrow, and 28 edges of absorption by as much, either way."]}, "run_times": {"this_property": ["HSE06 single point with band energies (10 atoms, 30 k-points, bands at 5 k-points): 12 s on 16 vCPUs (Intel Xeon).", "r²SCAN single point with independent-particle optics (10 atoms, 108 k-points, 63 bands, k·p interpolation between the k-points): 46 s on 4 vCPUs (Intel Xeon).", "r²SCAN single point with independent-particle optics (10 atoms, 108 k-points, 1 k-point for the optics, 21 empty bands): 14 s on 4 vCPUs (Intel Xeon).", "Together these used 7.2 vCPU-minutes."]}}